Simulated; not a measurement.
{"material": "amorphous SiO₂/largely crystalline HfO₂ with an oxide layer of Cs", "family": "dipole layers between amorphous silica and largely crystalline hafnia", "design": {"dopant": "Cs", "codopant": null, "share": 50}, "added_cations_1e14_per_cm2": {"Cs": 7.26}, "method": "Learned potentials made this structure. NEP89 quenched the two films, and PET-MAD relaxed them, and then, with every mass set to 25 u, melted the middle of the stack at 5000 K, held it at 3200 K for 4.5 ps, cooled it to 1400 K in 9 ps and then to 100 K, and relaxed it. r²SCAN at 500 eV (PAW, Γ point, dipole correction) then relaxed it for up to 12 steps, towards 0.12 eV/Å. Atoms tagged 0 stayed where the potentials put them, and those tagged 2 moved as one body. The undoped stacks' and crystalline oxides' values were calculated beforehand in the DFT code, with the same PAW files. A threshold shift is the vacuum step of a blank, which is the same stack with a layer of HfO₂, less this stack's.", "check_against_measurements": "This method missed its check: for six elements, differences between mean shifts were 0.32 V off, where 0.25 was allowed and predicting no change gives 0.44. That supports a large change's direction, and not its size. The other quantities are unchecked. No measured shift was compared for Cs.", "limits": "There is no silicon channel, gate metal or fixed charge, and the layer was put at the interface by hand. The potentials have no explicit long-range electrostatics. PET-MAD's energies favour large dipoles more than r²SCAN's do, so it probably exaggerates differences between layers. The slab's free faces can set its gap. The melt's height is fixed by an assumed volume for each oxide, which the added thickness mostly repeats.", "note": "This is one small glass. Its step scatters from glass to glass by 0.6 to 1.2 V, depending on the layer, so only the mean of many is a prediction. A state's shares are as the DFT code divides it among the atoms, and another division would give other shares.", "zero_of_the_shifts": "The blank only adds HfO₂ to HfO₂, which should shift nothing, yet its vacuum step lies 0.26 ± 0.05 V from that of the stack with no layer, for an unknown cause. So the zero of these shifts is unsure by about that much, and those from the blank were mostly more negative than the measured ones.", "threshold_shift_of_all_cells_V": {"mean": -2.41, "standard_error": 0.131, "cells": 118, "mean_from_the_stack_with_no_layer": -2.133}, "r2SCAN": {"vacuum_step_hafnia_less_silica_eV": 1.699, "slab_gap_eV": 1.826, "highest_filled_state_shares": {"Si": 0.0, "O": 0.92, "Hf": 0.05, "Cs": 0.03}, "lowest_empty_state_shares": {"Si": 0.28, "O": 0.69, "Hf": 0.0, "Cs": 0.03}, "threshold_shift_V": -3.616, "largest_force_left_eV_per_angstrom": 0.054, "dopants": {"Cs": {"effective_coordination_number": 3.9, "oxygen_bond_angstrom": 2.96, "share_of_its_oxygens_on_Si": 0.29, "share_of_its_oxygens_on_Hf": 0.71}}, "Si_O_Si_bridges": 46, "oxygens_on_one_Si": 3, "O_O_bonds": 0}, "structure_from_the_learned_potentials": {"cell_angstrom": [10.5, 10.5, 30.0], "elements": "Si Si O O Si O Si O O O O O Si O O O Si O O O O Si O O Si O O O O O Si O O O O O O Si O O Si O O O Si O O O O O O Si O Si O O O Si O Si Si O Si Si Si Si Si O Si O Si O O O O Hf O Hf O O Hf O O Hf Hf Hf O Hf Hf O Hf O O O O O O O O Hf Hf O O O Hf Hf O Hf O O O O O Hf O O Hf Hf O O O Hf O O O O O Hf O O O Hf Hf O O O O Hf Hf Hf O O O O O Cs Cs Cs O Cs Cs Cs O Cs Cs O", "tags": "111011001010100101001111001110011000111011100111001000000111101000000110222122221111121121111222212122212212221121122211112111211122212211212121111111111111", "positions_angstrom": [[0.762, 8.316, 10.083], [10.172, 4.527, 11.163], [9.599, 7.87, 9.765], [8.092, 8.083, 7.506], [0.171, 2.739, 8.859], [0.914, 8.974, 11.542], [3.524, 4.917, 7.532], [3.116, 3.634, 6.587], [3.353, 8.996, 10.651], [4.098, 6.416, 5.04], [4.363, 3.047, 11.151], [0.769, 2.7, 5.611], [2.52, 8.973, 12.121], [2.774, 8.664, 6.01], [2.64, 6.227, 7.173], [7.614, 1.637, 9.481], [5.498, 5.743, 5.672], [0.274, 4.152, 9.696], [1.29, 6.825, 5.084], [4.812, 10.078, 5.604], [2.537, 7.375, 12.59], [4.423, 4.504, 10.421], [1.6, 6.923, 10.075], [3.12, 0.936, 10.221], [6.309, 0.128, 5.798], [5.06, 5.32, 7.178], [8.583, 8.188, 12.453], [3.535, 5.432, 11.404], [3.542, 4.507, 9.079], [6.863, 2.955, 7.241], [2.055, 2.389, 6.567], [5.115, 1.999, 8.895], [0.827, 5.394, 11.945], [10.346, 6.828, 7.425], [1.585, 2.335, 8.125], [8.13, 5.674, 8.519], [0.329, 0.878, 12.654], [7.335, 0.693, 10.769], [5.737, 0.796, 11.152], [6.619, 6.899, 5.616], [9.917, 1.655, 11.677], [10.267, 1.657, 10.022], [7.152, 7.17, 10.377], [3.594, 10.123, 8.039], [2.75, 7.057, 5.779], [8.663, 5.147, 11.001], [6.011, 4.853, 10.199], [7.66, 9.67, 10.368], [6.418, 1.572, 5.039], [9.166, 7.465, 5.184], [8.32, 1.233, 11.902], [3.431, 10.082, 6.433], [10.021, 4.987, 5.674], [7.791, 7.989, 5.899], [2.642, 0.963, 6.069], [6.151, 4.342, 5.065], [6.517, 0.387, 7.383], [2.137, 6.258, 11.486], [1.337, 9.439, 9.059], [2.851, 9.999, 9.458], [4.568, 1.641, 10.363], [9.66, 3.036, 7.594], [7.436, 5.608, 10.034], [9.029, 7.041, 8.345], [10.364, 6.546, 5.814], [6.956, 3.012, 5.608], [6.589, 1.735, 8.268], [8.534, 3.008, 5.212], [9.867, 3.431, 6.019], [9.984, 3.247, 12.101], [8.185, 8.274, 10.978], [7.341, 9.453, 5.346], [5.94, 7.37, 24.955], [8.332, 9.119, 22.948], [3.132, 0.369, 24.902], [5.585, 4.033, 19.357], [5.611, 2.12, 23.144], [9.749, 0.366, 23.433], [5.939, 0.37, 24.955], [3.082, 9.121, 22.946], [2.846, 9.268, 20.837], [1.242, 8.936, 19.827], [6.05, 7.612, 17.581], [2.983, 2.17, 20.736], [0.562, 3.911, 18.992], [7.083, 9.119, 24.532], [1.782, 3.752, 20.954], [8.587, 2.133, 20.816], [4.498, 7.37, 23.428], [3.924, 7.368, 21.188], [5.555, 0.282, 19.666], [4.326, 0.334, 21.337], [9.023, 9.49, 18.88], [5.611, 5.619, 23.143], [3.082, 2.121, 22.946], [0.69, 0.366, 24.959], [3.082, 5.623, 22.946], [6.628, 8.791, 19.988], [8.38, 3.871, 24.907], [8.442, 5.458, 20.666], [1.835, 5.617, 24.533], [5.939, 3.871, 24.957], [0.36, 9.118, 23.145], [4.185, 5.605, 19.167], [7.084, 5.619, 24.534], [1.835, 2.117, 24.533], [5.862, 3.999, 17.499], [7.084, 2.119, 24.534], [0.69, 3.868, 24.961], [3.13, 3.87, 24.901], [9.737, 2.082, 19.193], [6.28, 0.209, 17.772], [8.332, 2.121, 22.949], [5.262, 7.369, 19.389], [4.145, 9.239, 19.242], [3.132, 7.37, 24.904], [9.747, 7.367, 23.434], [4.498, 3.871, 23.429], [1.858, 2.083, 19.02], [9.582, 3.874, 21.379], [0.825, 0.027, 17.394], [2.895, 5.441, 20.786], [0.36, 5.618, 23.146], [7.204, 0.636, 20.691], [0.793, 3.965, 17.112], [9.172, 7.36, 21.199], [0.359, 2.118, 23.148], [7.402, 9.122, 17.628], [4.319, 3.931, 21.254], [1.848, 0.532, 20.985], [0.691, 7.367, 24.958], [1.836, 9.116, 24.532], [9.747, 3.867, 23.434], [8.097, 9.053, 15.889], [8.381, 7.37, 24.908], [8.381, 0.368, 24.906], [6.606, 5.98, 20.001], [8.44, 9.227, 20.783], [4.499, 0.371, 23.43], [0.549, 0.374, 19.237], [5.61, 9.12, 23.143], [9.657, 0.309, 21.293], [8.332, 5.622, 22.948], [7.272, 3.541, 20.316], [3.003, 9.94, 13.234], [2.412, 2.375, 13.381], [9.204, 1.753, 16.298], [0.444, 7.507, 17.648], [9.363, 5.155, 18.996], [3.358, 0.992, 16.798], [10.488, 9.164, 14.383], [3.315, 5.12, 16.488], [1.555, 5.692, 19.394], [7.943, 5.471, 16.451], [6.013, 9.096, 13.895], [4.658, 2.104, 19.392]]}, "structure_after_r2SCAN": {"cell_angstrom": [10.5, 10.5, 30.0], "elements": "Si Si O O Si O Si O O O O O Si O O O Si O O O O Si O O Si O O O O O Si O O O O O O Si O O Si O O O Si O O O O O O Si O Si O O O Si O Si Si O Si Si Si Si Si O Si O Si O O O O Hf O Hf O O Hf O O Hf Hf Hf O Hf Hf O Hf O O O O O O O O Hf Hf O O O Hf Hf O Hf O O O O O Hf O O Hf Hf O O O Hf O O O O O Hf O O O Hf Hf O O O O Hf Hf Hf O O O O O Cs Cs Cs O Cs Cs Cs O Cs Cs O", "tags": "111011001010100101001111001110011000111011100111001000000111101000000110222122221111121121111222212122212212221121122211112111211122212211212121111111111111", "positions_angstrom": [[0.755, 8.304, 10.086], [10.163, 4.503, 11.169], [9.598, 7.864, 9.745], [8.092, 8.083, 7.506], [0.171, 2.736, 8.864], [0.9, 8.942, 11.545], [3.524, 4.917, 7.532], [3.116, 3.634, 6.587], [3.332, 8.978, 10.64], [4.098, 6.416, 5.04], [4.35, 3.04, 11.144], [0.769, 2.7, 5.611], [2.502, 8.957, 12.13], [2.774, 8.664, 6.01], [2.64, 6.227, 7.173], [7.616, 1.622, 9.472], [5.498, 5.743, 5.672], [0.264, 4.148, 9.691], [1.29, 6.825, 5.084], [4.812, 10.078, 5.604], [2.524, 7.359, 12.582], [4.408, 4.496, 10.425], [1.584, 6.905, 10.06], [3.12, 0.93, 10.203], [6.309, 0.128, 5.798], [5.06, 5.32, 7.178], [8.583, 8.156, 12.452], [3.521, 5.434, 11.387], [3.54, 4.502, 9.068], [6.863, 2.955, 7.241], [2.055, 2.389, 6.567], [5.116, 1.998, 8.892], [0.805, 5.388, 11.936], [10.346, 6.828, 7.425], [1.585, 2.335, 8.125], [8.13, 5.674, 8.519], [0.417, 0.835, 12.57], [7.343, 0.681, 10.775], [5.747, 0.803, 11.143], [6.619, 6.899, 5.616], [9.954, 1.62, 11.662], [10.265, 1.641, 9.992], [7.146, 7.165, 10.36], [3.594, 10.123, 8.039], [2.75, 7.057, 5.779], [8.652, 5.124, 10.994], [5.997, 4.854, 10.193], [7.651, 9.659, 10.346], [6.418, 1.572, 5.039], [9.166, 7.465, 5.184], [8.36, 1.192, 11.883], [3.431, 10.082, 6.433], [10.021, 4.987, 5.674], [7.791, 7.989, 5.899], [2.642, 0.963, 6.069], [6.151, 4.342, 5.065], [6.517, 0.387, 7.383], [2.115, 6.25, 11.483], [1.326, 9.433, 9.055], [2.84, 9.99, 9.464], [4.566, 1.631, 10.369], [9.66, 3.036, 7.594], [7.429, 5.603, 10.035], [9.029, 7.041, 8.345], [10.364, 6.546, 5.814], [6.956, 3.012, 5.608], [6.589, 1.735, 8.268], [8.534, 3.008, 5.212], [9.867, 3.431, 6.019], [9.976, 3.212, 12.08], [8.153, 8.275, 10.994], [7.341, 9.453, 5.346], [5.83, 7.076, 25.077], [8.222, 8.825, 23.07], [3.022, 0.075, 25.024], [5.482, 3.738, 19.477], [5.501, 1.826, 23.266], [9.639, 0.072, 23.555], [5.829, 0.076, 25.077], [2.972, 8.826, 23.067], [2.756, 8.97, 20.956], [1.163, 8.64, 19.923], [5.926, 7.353, 17.66], [2.889, 1.873, 20.868], [0.473, 3.621, 19.143], [6.973, 8.825, 24.654], [1.69, 3.466, 21.067], [8.484, 1.838, 20.954], [4.388, 7.075, 23.55], [3.846, 7.077, 21.294], [5.463, -0.01, 19.803], [4.231, 0.035, 21.452], [8.948, 9.228, 19.013], [5.501, 5.325, 23.265], [2.972, 1.826, 23.068], [0.58, 0.072, 25.08], [2.972, 5.328, 23.068], [6.565, 8.491, 20.051], [8.27, 3.576, 25.029], [8.339, 5.164, 20.801], [1.725, 5.322, 24.655], [5.829, 3.576, 25.079], [0.25, 8.824, 23.267], [4.1, 5.323, 19.282], [6.975, 5.324, 24.655], [1.725, 1.823, 24.655], [5.696, 3.67, 17.597], [6.974, 1.824, 24.655], [0.58, 3.573, 25.083], [3.02, 3.575, 25.023], [9.638, 1.789, 19.324], [6.223, -0.068, 17.897], [8.222, 1.826, 23.071], [5.172, 7.082, 19.501], [4.061, 8.954, 19.355], [3.022, 7.076, 25.026], [9.637, 7.073, 23.555], [4.389, 3.576, 23.551], [1.766, 1.796, 19.148], [9.484, 3.577, 21.488], [0.719, -0.246, 17.499], [2.809, 5.153, 20.91], [0.25, 5.323, 23.268], [7.105, 0.325, 20.836], [0.677, 3.659, 17.244], [9.067, 7.064, 21.309], [0.249, 1.824, 23.27], [7.324, 8.84, 17.785], [4.228, 3.647, 21.353], [1.755, 0.232, 21.093], [0.581, 7.073, 25.08], [1.726, 8.822, 24.654], [9.638, 3.573, 23.556], [8.05, 8.773, 16.039], [8.271, 7.076, 25.03], [8.271, 0.074, 25.028], [6.529, 5.68, 20.057], [8.346, 8.939, 20.923], [4.389, 0.077, 23.552], [0.455, 0.08, 19.363], [5.5, 8.826, 23.264], [9.57, 0.016, 21.402], [8.222, 5.327, 23.07], [7.184, 3.235, 20.393], [3.025, 9.92, 13.22], [2.403, 2.285, 13.624], [8.977, 1.551, 16.582], [0.306, 7.212, 17.793], [9.277, 4.875, 19.132], [3.287, 0.863, 16.978], [10.466, 9.175, 14.599], [3.166, 4.97, 16.696], [1.491, 5.392, 19.482], [7.809, 5.182, 16.683], [5.939, 8.643, 14.248], [4.57, 1.802, 19.522]]}, "run_times": ["melt and quench of 2 cells with the learned potential PET-MAD, 64 runs (156 atoms): 2,062 to 5,764 s each on 4 vCPUs (AMD EPYC, Intel Xeon).", "r²SCAN relaxation, 125 runs (156 atoms): 145 to 1,074 s each on 16 vCPUs (AMD EPYC, Intel Xeon).", "HSE06 single point, 4 runs (156 atoms): 440 to 993 s each on 16 vCPUs (AMD EPYC, Intel Xeon)."]}